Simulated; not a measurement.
{"formula": "BaSrPtAl", "space_group": "R3m", "property": "optical response and colour of a metal", "method": {"name": "r²SCAN+rVV10", "program": "dft", "known_error": "In our tests on 21 metals, its reflectance near 633 nm missed the measured one by 4 percentage points in the median, but by 19 to 28 in copper, TiN and AuAl₂, and in an earlier test by 38 in VN."}, "notes": ["The spectrum is that of independent particles, without local fields or spin–orbit coupling. The free electrons' damping isn't calculated, but taken as 0.1 eV. The transitions between bands are smeared by 0.1 eV, and their lifetimes, which would smooth peaks and dips, are left out.", "A reflectance is a flat surface's at normal incidence, and the colour is that of its mirror reflection in daylight. They and ε are means over polarisations. The film is free-standing and has that mean ε, and the sunlight is AM1.5G. The sphere is far smaller than the wavelength, and a value for a range is a mean over photon energy.", "These are the figures of the magnetic order that is given, and can change much with that order. The plasma energy and colour can be far off if the moments are false. Local fields would change ε most for light polarised perpendicular to its layers.", "The lowest plasmon is taken as the first energy at which ε₁ rises through zero with an ε₂ under 2, or under 5 if that zero is sharp. The strongest peak of energy loss can lie far higher."], "caution": "The crystal's structure or ground state is in some doubt; see the notes after the results.", "structure": {"cell": {"a": 4.364, "c": 25.437}, "sites": [["Ba", "3a", 0, 0, 0], ["Sr", "3a", 0, 0, 0.1752], ["Pt", "3a", 0, 0, 0.7582], ["Al", "3a", 0, 0, 0.425]], "relaxed_in": "r²SCAN+rVV10", "starting_structure": "a calculated one from the Alexandria database"}, "values": {"unscreened_plasma_energy_of_free_electrons_eV": 2.86, "least_unscreened_plasma_energy_over_polarisations_eV": 1.83, "polarisation_of_plasmon_and_onset": "across c", "lowest_plasmon_eV": 6.71, "interband_onset_eV": null, "reflectance_percent": {"450 nm": 53, "550 nm": 54, "633 nm": 61, "650 nm": 61}, "permittivity_at_633_nm": {"ε1": -7.9, "ε2": 9.4}, "interband_ε2": {"0.5 eV": 62, "0.75 eV": 44, "1 eV": 26, "1.25 eV": 19, "1.5 eV": 15, "2 eV": 8.4, "3 eV": 2.8, "5 eV": 3.3}, "plasmonic_quality_−ε1/ε2_at_633_nm": 0.84, "colour_CIELAB": {"L*": 79, "a*": 4, "b*": 3, "C*": 5}, "sunlight_absorbed_by_an_opaque_piece_percent": 41, "daylight_through_a_10_nm_film_percent": 48, "width_of_hyperbolic_range_eV": 0.0, "absorption_of_a_small_sphere_in_water_um2_per_um3": {"400 to 700 nm": 42, "700 to 1350 nm": 8.0}, "mean_interband_ε2_from_800_to_2500_nm": 31}, "ground_state": {"method": "r²SCAN+rVV10", "program": "dft", "energy_above_hull_meV_per_atom": 56, "magnetic_order": "ferromagnetic", "kind_of_order_is_decided_in_this_method": false}, "notes_on_the_results": {"notes": ["The free electrons' plasma energy is 2.86 eV (3.3 across c and 1.8 along c). The plasmon is given for light polarised across c, where the crystal conducts best. That polarisation's ε₁ first rises through zero at 3.43 eV, but with an ε₂ of 3.1 that is too damped to count as a plasmon. With such a loss a zero counts only if its width is under a fifth of its energy, and this one's width is 1.28 eV. The lowest zero that is sharp, or has little loss, is the plasmon at 6.71 eV. By axis, the lowest plasmons are: 6.71 eV (a zero at 3.43 eV is too damped) across c and 7.96 eV (a zero at 0.20 eV is too damped) along c.", "Up to 8 eV, the mean ε₂ of the transitions between bands has a local peak of 4.7 at 3.8 eV. For light polarised across c, the ε₂ of the transitions between bands is already over 1 at 0.3 eV, the lowest energy that is looked at, so no onset is given. A clear window, in which it stays under 1 just above the plasmon, is looked for only where the plasmon lies under 5 eV.", "At 633 nm, by axis, ε is −10 + 11i across c and −2.7 + 6.0i along c. Depending on the polarisation, it reflects 68% across c and 46% along c, a contrast of 22 points.", "Between 0.5 and 5 eV, a small sphere of it in water absorbs with its most prominent peak at 3.04 eV, where its cross-section for each volume is 101 μm² per μm³ and ε is −3.1 + 2.3i for the polarisation that absorbs most. The sphere's plasmon needs ε₁ near −3.5 and a small ε₂.", "From 5.23 eV to 6.71 eV, ε₁ is negative for one polarisation and positive for another, and that is the widest of several such stretches. But to count as hyperbolic it has to be larger in size than ε₂ in both, and no such range is 0.05 eV wide. Within that stretch it comes nearest at 6.37 eV, where ε is −0.50 + 2.0i across c and 0.89 + 3.6i along c.", "The remaining notes are on the crystal's structure and ground state.", "The magnetic order is undecided, since no order with opposed spins was tried. DFT often gives a metal weak moments that the real one lacks, so this one's may not be real."]}, "run_times": {"this_property": ["r²SCAN+rVV10 single point with independent-particle optics (4 atoms, 1,728 k-points, 74 bands, k·p interpolation between the k-points, spin-polarised): 82 s on 16 vCPUs (AMD EPYC)."]}}